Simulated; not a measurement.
{"guest": "Ga", "face": "NiSi(010)", "about": "Ga in place of Ni, from the face inwards. That bears on whether it gathers at the face of a growing film of NiSi, or is buried in it. The face was cut from the crystal with a = 5.16, b = 3.36, c = 5.60 Å, with Ni and Si outermost.", "method": "Plane-wave PAW DFT in VASP 6.6.1, with its usual datasets at 450 eV. rev-vdW-DF2 made the structures, from the proposals of the learned potential PET-MAD. RPBE, BEEF-vdW and r²SCAN+rVV10 are single points on those, with all lengths scaled to each one's own lattice. The face is an ideal one, in a small cell with no other defect, and energies are electronic unless they say otherwise. The slab is Ni28Si28, 10.0 Å thick with its lowest 16 atoms held, in a cell of 0.58 nm² by 23.6 Å. Its k-mesh is 3×3 for structures and 5×5 for energies, which are extrapolated from a Gaussian smearing of 0.2 eV, and have a dipole correction. The slab's runs have no spin, and each state was tested for a magnet from one start in rev-vdW-DF2. Against rev-vdW-DF2's, lengths are +1.0% in RPBE, +0.5% in BEEF-vdW, -0.8% in r²SCAN+rVV10. The guest is counted from GaH3 less 3/2 H2, in the gas, and the atom that it replaces from ferromagnetic solid Ni, which needn't be in equilibrium with this compound.", "search": "One Ni atom was replaced in each of 4 of its planes. At each site, PET-MAD relaxed 32 starts up to 1.5 Å off the site, and DFT the lowest one or two that stayed within 2.4 Å of it and left the other atoms on theirs. Any structure in which whole planes of the film had slid was set aside, even if lower, since these values are for the unfaulted film. The guest may be lower between the atoms, on top of the face, or where a neighbour has filled the site, none of which is sought here, and nor is any barrier.", "known_errors": ["Our check against measurements, mostly quoted ones, had only lone atoms in pure metals, with no halogen and only two on a lattice site. It added the interstitials' zero-point energies. For the deepest H's energy against the enthalpy of solution in the bulk, in 14 cases (H), rev-vdW-DF2 was off by a mean 0.11 eV (24% of their mean size), and by 21% in the changes between them, which met our mark. The first figure is 42% in RPBE, 52% in BEEF-vdW and 23% in r²SCAN+rVV10. For the face's state against the deepest, beside the enthalpy of segregation, in 15 cases (C, S, Si and H), rev-vdW-DF2 was off by a mean 0.29 eV (23% of their mean size), and by 56% in the changes between them, which missed our mark. The first figure is 25% in RPBE, 25% in BEEF-vdW and 30% in r²SCAN+rVV10. Those on a lattice site were off by 0.70 eV (50%) and 0.75 eV (79%), against measurements that we had marked beforehand as weak.", "In random samples, the differences between a case's states and tops moved by a mean 0.01 eV (1% of their mean size) and at most 0.10 eV, in 174 cases, with two more k-points each way in rev-vdW-DF2. Lone atoms' formation energies then moved by a mean 0.01 eV (1% of their mean size) and at most 0.14 eV, in 171 cases. The Bader charges' grid wasn't tested.", "Our DFT code, a second code with its own datasets, differed on the energies between states and tops by a mean 0.02 eV (1% of their mean size) and at most 0.14 eV, in 122 cases, and in r²SCAN+rVV10 by a mean 0.02 eV (1% of their mean size) and at most 0.15 eV, in 122 cases. It didn't repeat the formation energies.", "On lattice sites, a larger slab moved those differences in rev-vdW-DF2 by a mean 0.11 eV (13% of their mean size) and at most 0.53 eV, in 18 cases, and the formation energies by a mean 0.09 eV (5% of their mean size) and at most 0.59 eV, in 20 cases.", "Between the atoms, a larger slab moved those differences in rev-vdW-DF2 by a mean 0.08 eV (4% of their mean size) and at most 0.37 eV, in 9 cases, and the formation energies by a mean 0.05 eV (4% of their mean size) and at most 0.20 eV, in 9 cases.", "With three times the starts, on the same potential, 1 of 119 states and 1 of 15 tops were new or over 0.05 eV lower."], "sites": [{"site_under_the_outermost_atoms_Å": 0.1, "the_guest_lies": "beside or over the vacancy, rather than in it", "formation_energy_eV": {"rev-vdW-DF2": -1.15, "RPBE": -0.74, "BEEF-vdW": -1.01, "r²SCAN+rVV10": -1.2, "range": "0.46 eV, 45% of their mean size", "signs": "agree"}, "energy_over_that_at_5.0_Å_eV": {"rev-vdW-DF2": -2.1, "RPBE": -1.97, "BEEF-vdW": -2.05, "r²SCAN+rVV10": -2.17, "range": "0.20 eV, 10% of their mean size", "signs": "agree"}, "in_rev-vdW-DF2": {"move_off_the_site_Å": 1.01, "height_over_the_clean_face's_outermost_atoms_Å": 0.68, "nearest_neighbours_Å": {"Ni": [2.4, 2.5], "Si": [2.68, 2.77, 2.79]}, "bader_charge_e": 0.29, "largest_move_of_a_film_atom_Å": 1.11, "it_and_its_neighbours_Å": "Ga 0.00 0.00 0.68; Ni -1.42 -1.79 -0.05; Ni 1.65 1.73 -0.05; Si 1.19 0.28 -1.70; Si -0.47 2.65 0.06; Si 0.91 -2.61 0.32"}}, {"site_under_the_outermost_atoms_Å": 1.6, "the_guest_lies": "in the site", "formation_energy_eV": {"rev-vdW-DF2": 0.41, "RPBE": 0.75, "BEEF-vdW": 0.55, "r²SCAN+rVV10": 0.45, "range": "0.34 eV, 63% of their mean size", "signs": "agree"}, "energy_over_that_at_5.0_Å_eV": {"rev-vdW-DF2": -0.54, "RPBE": -0.47, "BEEF-vdW": -0.49, "r²SCAN+rVV10": -0.53, "range": "0.07 eV, 14% of their mean size", "signs": "agree"}, "in_rev-vdW-DF2": {"move_off_the_site_Å": 0.36, "height_over_the_clean_face's_outermost_atoms_Å": -1.29, "nearest_neighbours_Å": {"Ni": [2.47, 2.53, 2.68, 2.91], "Si": [2.48, 2.5, 2.57, 2.61, 2.63, 2.65]}, "bader_charge_e": 0.17, "largest_move_of_a_film_atom_Å": 0.5, "it_and_its_neighbours_Å": "Ga 0.00 0.00 -1.29; Ni -1.65 1.36 -0.07; Si -2.45 -0.24 -1.57; Si 0.50 -1.74 0.44; Ni 2.13 1.34 -1.59; Si 2.35 -1.00 -1.54; Si 0.74 1.85 0.39; Si 0.24 -1.67 -3.31; Si 0.61 1.55 -3.35; Ni -1.28 -2.33 -1.62; Ni -1.68 1.31 -3.28"}}, {"site_under_the_outermost_atoms_Å": 3.3, "the_guest_lies": "in the site", "formation_energy_eV": {"rev-vdW-DF2": 0.86, "RPBE": 1.14, "BEEF-vdW": 0.97, "r²SCAN+rVV10": 0.88, "range": "0.28 eV, 29% of their mean size", "signs": "agree"}, "energy_over_that_at_5.0_Å_eV": {"rev-vdW-DF2": -0.09, "RPBE": -0.08, "BEEF-vdW": -0.08, "r²SCAN+rVV10": -0.1, "range": "0.02 eV, of values near zero", "signs": "agree"}, "in_rev-vdW-DF2": {"move_off_the_site_Å": 0.12, "height_over_the_clean_face's_outermost_atoms_Å": -3.23, "nearest_neighbours_Å": {"Si": [2.44, 2.5, 2.53, 2.54, 2.56, 2.61], "Ni": [2.57, 2.65, 2.65, 2.67]}, "bader_charge_e": 0.18, "largest_move_of_a_film_atom_Å": 0.27, "it_and_its_neighbours_Å": "Ga 0.00 0.00 -3.23; Si 2.42 0.28 -3.24; Si -0.35 1.70 -5.03; Si -0.70 -1.62 -5.05; Si -0.71 -1.61 -1.39; Si -0.33 1.75 -1.39; Ni -2.20 -1.34 -3.26; Si -2.42 0.96 -3.25; Ni 1.20 2.36 -3.25; Ni 1.61 -1.32 -1.59; Ni 1.60 -1.32 -4.92"}}, {"site_under_the_outermost_atoms_Å": 5.0, "the_guest_lies": "in the site", "formation_energy_eV": {"rev-vdW-DF2": 0.95, "RPBE": 1.22, "BEEF-vdW": 1.05, "r²SCAN+rVV10": 0.98, "range": "0.27 eV, 26% of their mean size", "signs": "agree"}, "in_rev-vdW-DF2": {"move_off_the_site_Å": 0.09, "height_over_the_clean_face's_outermost_atoms_Å": -4.92, "nearest_neighbours_Å": {"Si": [2.44, 2.51, 2.52, 2.53, 2.54, 2.59], "Ni": [2.59, 2.64, 2.64, 2.66]}, "bader_charge_e": 0.18, "largest_move_of_a_film_atom_Å": 0.23, "it_and_its_neighbours_Å": "Ga 0.00 0.00 -4.92; Si -2.42 -0.27 -4.92; Si 0.35 -1.71 -3.10; Si 0.36 -1.70 -6.74; Si 0.69 1.62 -6.74; Si 0.71 1.62 -3.09; Ni 2.20 1.35 -4.92; Si 2.41 -0.95 -4.92; Ni -1.20 -2.35 -4.93; Ni -1.59 1.32 -3.28; Ni -1.60 1.33 -6.58"}}], "doubts": ["Some of these results are doubtful; see the notes after them."], "notes_on_the_results": {"doubts": ["The state at 1.6 Å isn't the lowest that was found. A structure with one of the film's atoms moved by over 1.5 Å lies 0.77 eV lower, in rev-vdW-DF2 on the structures' mesh, and such structures weren't sought for themselves."]}, "run_times": ["rev-vdW-DF2 single points on a crystal at several volumes in VASP, 2 runs (1 to 8 atoms): 356 to 1,259 s each on 16 vCPUs (AMD EPYC).", "RPBE single points on a crystal at several volumes in VASP, 2 runs (1 to 8 atoms): 41 to 200 s each on 16 vCPUs (AMD EPYC).", "BEEF-vdW single points on a crystal at several volumes in VASP, 2 runs (1 to 8 atoms): 380 to 592 s each on 16 vCPUs (AMD EPYC).", "r²SCAN+rVV10 single points on a crystal at several volumes in VASP, 2 runs (1 to 8 atoms): 106 to 719 s each on 16 vCPUs (AMD EPYC).", "a search with the learned potential PET-MAD, 5 runs (56 atoms): 34 to 78 s each on 16 vCPUs (AMD EPYC, Intel Xeon).", "rev-vdW-DF2 relaxation of a slab in VASP, with the learned potential PET-MAD choosing the steps, 9 runs (56 atoms): 355 to 963 s each on 16 vCPUs (AMD EPYC, Intel Xeon).", "rev-vdW-DF2 single point on a slab in VASP, with Bader's charges by critic2, 5 runs (56 atoms): 337 to 600 s each on 16 vCPUs (AMD EPYC, Intel Xeon).", "RPBE, BEEF-vdW and r²SCAN+rVV10 single points on a slab in VASP, 5 runs (56 atoms): 2,210 to 3,827 s each on 16 vCPUs (AMD EPYC, Intel Xeon).", "rev-vdW-DF2 test for spin in VASP, 5 runs (56 atoms): 977 to 1,554 s each on 16 vCPUs (AMD EPYC, Intel Xeon).", "rev-vdW-DF2 relaxation of a molecule, and its single points in four functionals, in VASP, 2 runs (2 to 4 atoms): 132 to 321 s each on 16 vCPUs (AMD EPYC)."]}